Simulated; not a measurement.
{"formula": "Rb2U2NpS6", "space_group": "C2/m", "property": "orbital make-up of the electronic states", "method": {"name": "r²SCAN+rVV10, with Löwdin's projections of the states", "program": "our DFT code", "known_error": "In our tests on 61 crystals, our DFT code and VASP agreed within 0.05 eV on a centre and 1 point on a share nine times in ten, but another choice of orbitals often changes a share by 10 to 60% of itself, and typically moves a centre by 0.1 eV, or by 0.3 for an early metal's d and 0.7 for a metal's p."}, "notes": ["Our DFT code projects the states on free atoms' orbitals, made orthogonal by Löwdin's method, and our own script averages over energy, so counts and shares are approximate.", "A shell's centre is the mean energy of the middle 80% of its filled states, over all its element's atoms, and its marks are the means around their 10% and 90% points. Its count includes its share of the bonds, so a formally empty shell has one too.", "Energies are from the Fermi level, and states are counted down to −12 eV, or −17 for Rb 4p, U 6d, Np 6d and S 3p. A shell may have gaps between its marks, so its centre is a mean and needn't be a level. Weight in a distant band can pull a mark far out, and the centre too.", "In reality the 5f states of U and Np are much changed by spin–orbit coupling and by correlation, which are left out, so their figures are only a rough guide.", "Densities of states are of both spins, and are converged to about 5%, except beside narrow peaks and in dips. Those at the Fermi level are averaged over about 0.1 eV, so beside a steep edge they take in its tail.", "The empty d shell of Rb isn't projected on, though those of Ca, Sr and Ba are. So the other atoms' figures take in part of that weight, and can read up to about a fifth higher than they would beside one of those three.", "The rest of the states lies in shells that aren't named, such as most elements' outer s, or in no orbital, as between the atoms. Most metals' empty p shells aren't projected on, so their neighbours' counts and shares take in part of that weight.", "The d shells of U and Np are wide enough to take in part of the neighbours' states, so their weight in the filled states and at the Fermi level can be too high.", "These states are calculated without spin–orbit coupling, which would split Rb 4p.", "The remaining notes are on the crystal's structure and ground state.", "A partly filled 5f shell has several states in r²SCAN, and a calculation can end in one that is up to 0.1 eV per atom above the lowest, with another gap and another ranking of the magnetic orders.", "The ground state's moments on uranium and neptunium are the spins alone, without the orbital moments that spin–orbit coupling brings. The real moments on uranium and neptunium, and their order, may be quite different, or they may vanish.", "r²SCAN puts the filled 5f levels of uranium and neptunium too high and the empty ones too low, which can close a gap, and then makes its magnetic order unreliable.", "r²SCAN+rVV10 can give a metal moments that are too large, or that the real one lacks, and can choose the wrong order."], "caution": "The crystal's structure or ground state is in some doubt; see the notes after the results.", "structure": {"cell": {"a": 7.119, "b": 12.258, "c": 8.07, "beta": 107.02}, "sites": [["Rb", "4g", 0, 0.1662, 0], ["U", "4h", 0, 0.3344, 0.5], ["Np", "2c", 0, 0, 0.5], ["S", "4i", 0.2735, 0, 0.3103], ["S", "8j", 0.2285, 0.1702, 0.6901]], "relaxed_in": "r²SCAN+rVV10", "starting_structure": "a calculated one from the Alexandria database"}, "values": {"filled_shells": {"Rb 4p": {"electrons_per_atom": 6.0, "centre_eV": -12.07, "lower_mark_eV": -12.6, "upper_mark_eV": -11.9}, "U 6d": {"electrons_per_atom": 2.2, "centre_eV": null, "lower_mark_eV": null, "upper_mark_eV": -2.7}, "U 5f": {"electrons_per_atom": 3.0, "centre_eV": -0.82, "lower_mark_eV": -3.1, "upper_mark_eV": -0.2}, "Np 6d": {"electrons_per_atom": 1.9, "centre_eV": null, "lower_mark_eV": null, "upper_mark_eV": -2.8}, "Np 5f": {"electrons_per_atom": 4.1, "centre_eV": -1.09, "lower_mark_eV": -2.6, "upper_mark_eV": -0.8}, "S 3p": {"electrons_per_atom": 4.6, "centre_eV": -3.52, "lower_mark_eV": -4.6, "upper_mark_eV": -2.7}}, "states_at_the_fermi_level_per_eV_per_atom": 0.14, "mean_states_per_eV_per_atom_in_ranges_from_the_fermi_level": {"−1.5 to 0 eV": 0.55, "−0.3 to 0 eV": 0.32, "0 to 0.3 eV": 0.17, "0 to 1.5 eV": 0.79}, "shares_at_the_fermi_level_percent": {"U 5f": 76, "U 6d": 7, "S 3p": 7, "Np 6d": 4, "Np 5f": 3, "the rest": 3}, "states_at_the_fermi_level_per_eV_per_atom_of_its_element": {"U 6d": 0.057, "U 5f": 0.59, "Np 6d": 0.069, "Np 5f": 0.041, "S 3p": 0.019}}, "ground_state": {"method": "r²SCAN+rVV10", "program": "our DFT code", "energy_above_hull_meV_per_atom": 8, "magnetic_order": "ferromagnetic", "kind_of_order_is_decided_in_this_method": false}, "notes_on_the_results": {"notes": ["Part of U 6d lies far down, among the s bands, which pull its lower mark down to −13.3 eV, and can pull its centre too, which comes out at −5.24 eV, so neither is given as a value.", "Part of Np 6d lies far down, among the s bands, which pull its lower mark down to −13.2 eV, and can pull its centre too, which comes out at −5.12 eV, so neither is given as a value.", "Within 1.5 eV of the Fermi level the density of states, per eV and atom and averaged over about 0.1 eV, is highest (1.65) at the upper end of that range. Unaveraged, it is under 0.002, as in a gap or a very light band, from about −2.48 to −1.13 eV.", "The remaining notes are on the crystal's structure and ground state.", "The magnetic order is undecided, since the states that were compared may fill their orbitals differently.", "The ground state's bands, in r²SCAN+rVV10, touch or overlap only slightly, and that functional can close a real gap.", "Spin–orbit coupling takes the ground state's density of states at the Fermi level from 0.14 to 0.00 per eV per atom."]}, "run_times": {"this_property": ["Our DFT code, r²SCAN+rVV10 single point with density of states (11 atoms, 180 k-points, 1,089-point k-mesh for the density of states, spin-polarised): 9.3 min on 16 vCPUs (Intel Xeon)."]}}